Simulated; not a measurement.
{"formula": "CuHg2AlS4", "space_group": "I-4", "property": "dielectric response", "method": {"name": "r²SCAN perturbation theory, at 0 K", "program": "dft"}, "notes": ["In our tests on crystals that have gaps under 1.5 eV and no Pb or Bi, the electronic permittivity was up to 40% off.", "Our six compounds of Cu had electronic permittivities 15 to 38% too high.", "The indices and the reflectance, at normal incidence, hold well below the gap and above the vibrations, and the polarisability is by Clausius and Mossotti's relation. A single permittivity is a mean over directions, and the single index and the reflectance follow from the mean electronic permittivity. The principal indices are listed lowest first, and the birefringence is their spread.", "Tensors have x along a and y in the plane of a and b, and a Born tensor is that of the atom at its site's listed position, with a row for each direction of the field. An element's sites are numbered in the structure's order.", "The listed frequencies are harmonic, at Γ and transverse, with each degenerate set given once. Stability away from Γ wasn't calculated.", "The static permittivity is for a cell that keeps its shape, so it leaves out any part from a piezoelectric strain.", "The values leave out spin–orbit coupling.", "The remaining notes are on the crystal's structure and ground state.", "r²SCAN puts Cu's and Ag's filled d levels too high, so such a compound's gap is typically 0.6 to 1.1 eV too narrow, and can close."], "caution": "Some of these results are doubtful; see the notes after them.", "values": {"static_permittivity": 16.4, "electronic_permittivity": 8.45, "ionic_permittivity": 7.91, "refractive_index": 2.91, "principal_refractive_indices": [2.823, 2.948, 2.948], "birefringence": 0.125, "reflectance_below_the_gap": 0.238, "electronic_polarisability_Å3_per_formula_unit": 29.7, "static_permittivity_tensor": [[14.7, 0, 0], [0, 14.7, 0], [0, 0, 19.6]], "electronic_permittivity_tensor": [[8.69, 0, 0], [0, 8.69, 0], [0, 0, 7.97]], "born_charges_e": [{"site": "Cu", "mean": 0.91, "tensor": [[0.9, -0.04, 0], [0.04, 0.9, 0], [0, 0, 0.93]]}, {"site": "Hg1", "mean": 2.67, "tensor": [[2.63, -0.23, 0], [0.23, 2.63, 0], [0, 0, 2.75]]}, {"site": "Hg2", "mean": 2.66, "tensor": [[2.78, 0.24, 0], [-0.24, 2.78, 0], [0, 0, 2.43]]}, {"site": "Al", "mean": 2.53, "tensor": [[2.63, -0.5, 0], [0.5, 2.63, 0], [0, 0, 2.32]]}, {"site": "S", "mean": -2.19, "tensor": [[-2.27, 0.63, -0.71], [0.36, -2.2, -0.14], [-0.31, -0.24, -2.11]]}], "infrared_active_frequencies_cm-1": [36, 46, 52, 87, 150, 153, 247, 253, 261, 290, 412, 431], "permittivity_that_each_adds": [0.37, 1.45, 1.14, 0.68, 0.75, 1.68, 0.33, 0.32, 0.35, 0.01, 0.63, 0.19], "other_optical_frequencies_cm-1": [267, 272, 342], "highest_polar_longitudinal_frequency_cm-1": 448}, "structure": {"cell": {"a": 5.648, "c": 10.938}, "sites": [["Cu", "2a", 0, 0, 0], ["Hg", "2b", 0, 0, 0.5], ["Hg", "2c", 0, 0.5, 0.25], ["Al", "2d", 0, 0.5, 0.75], ["S", "8g", 0.2057, 0.2531, 0.8745]], "relaxed_in": "r²SCAN", "starting_structure": "a calculated one from the Alexandria database"}, "ground_state": {"method": "r²SCAN", "program": "dft", "energy_above_hull_meV_per_atom": 16, "magnetic_order": "none"}, "notes_on_the_results": {"notes": ["The k-mesh may be coarse for the vibrations. It wasn't refined further, since a small error in their forces would change the static permittivity by under 4%.", "The least direct gap is only 0.50 eV in r²SCAN, whose gaps are usually too narrow, so the electronic permittivity and the figures that follow from it may be too large. In our tests r²SCAN's ε∞ was 7% above measurement in GaAs, but 29% in Cu₂O, whose band edge has d states.", "Of the 7.91 that the ions add to the mean permittivity, 1.68 comes from the vibration at 153 cm⁻¹ (kinetic energy 44% S, 24% Cu, 17% Al and 15% Hg), 1.45 from that at 46 cm⁻¹ (61% Hg, 25% Cu and 12% S) and 1.14 from that at 52 cm⁻¹ (63% Hg, 17% S and 10% Al). The lowest vibration that adds 0.1 or more is at 36 cm⁻¹ (88% Hg), and adds 0.37. The polar vibrations' mean frequency, weighted by what each adds and taken over inverse squares, is 70 cm⁻¹.", "The lowest optical vibration's kinetic energy is 88% Hg, and the highest one's 60% Al and 39% S."], "on_the_method": {"known_error": "In our tests against measurements, in r²SCAN, electronic permittivities over 5, in transition metals' compounds, were typically 16% too high (12 crystals), and static ones under 20 in those compounds were 13% off (10, mostly measured at room temperature)."}}, "run_times": {"this_property": ["r²SCAN DFPT Γ-point phonons, permittivity and Born charges with their ground state (8 atoms, 245 k-points, 245-point k-mesh for the density and further k-points of its own for the field's response): 74 s on 16 vCPUs (AMD EPYC)."]}}